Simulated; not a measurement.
{"formula": "Cs2Cu2AuBr6", "space_group": "C2/m", "property": "orbital make-up of the electronic states", "method": {"name": "r²SCAN+rVV10, with Löwdin's projections of the states", "program": "our DFT code", "known_error": "In our tests on 61 crystals, our DFT code and VASP agreed within 0.05 eV on a centre and 1 point on a share nine times in ten, but another choice of orbitals often changes a share by 10 to 60% of itself, and typically moves a centre by 0.1 eV, or by 0.3 for an early metal's d and 0.7 for a metal's p."}, "notes": ["Our DFT code projects the states on free atoms' orbitals, made orthogonal by Löwdin's method, and our own script averages over energy, so counts and shares are approximate.", "A shell's centre is the mean energy of the middle 80% of its filled states, over all its element's atoms, and its marks are the means around their 10% and 90% points. Its count includes its share of the bonds, so a formally empty shell has one too.", "Energies are from the Fermi level, and states are counted down to −12 eV, or −17 for Cs 5p and Br 4p. A shell may have gaps between its marks, so its centre is a mean and needn't be a level. Weight in a distant band can pull a mark far out, and the centre too.", "Densities of states are of both spins, and are converged to about 5%, except beside narrow peaks and in dips. Those at the Fermi level are averaged over about 0.1 eV, so beside a steep edge they take in its tail.", "The empty d shell of Cs isn't projected on, though those of Ca, Sr and Ba are. So the other atoms' figures take in part of that weight, and can read up to about a fifth higher than they would beside one of those three.", "The rest of the states lies in shells that aren't named, such as most elements' outer s, or in no orbital, as between the atoms. Most metals' empty p shells aren't projected on, so their neighbours' counts and shares take in part of that weight.", "These states are calculated without spin–orbit coupling, which would split Au 5d, Br 4p and Cs 5p.", "The remaining notes are on the crystal's structure and ground state.", "r²SCAN binds monovalent Cu in halides too weakly against divalent Cu and the metal, by 0.3 to 0.5 eV for each Cu atom in our tests against measurement. So it makes the real CuCl, CuBr and CuI unstable, and halides with less Cu too stable."], "values": {"filled_shells": {"Cs 5p": {"electrons_per_atom": 6.0, "centre_eV": -8.05, "lower_mark_eV": -8.1, "upper_mark_eV": -7.9}, "Cu 3d": {"electrons_per_atom": 9.7, "centre_eV": -1.62, "lower_mark_eV": -3.3, "upper_mark_eV": -0.7}, "Au 5d": {"electrons_per_atom": 9.6, "centre_eV": -3.53, "lower_mark_eV": -5.3, "upper_mark_eV": -1.9}, "Br 4p": {"electrons_per_atom": 5.5, "centre_eV": -3.09, "lower_mark_eV": -5.2, "upper_mark_eV": -1.1}}, "states_at_the_fermi_level_per_eV_per_atom": 0.2, "mean_states_per_eV_per_atom_in_ranges_from_the_fermi_level": {"−1.5 to 0 eV": 1.01, "−0.3 to 0 eV": 0.17, "0 to 0.3 eV": 0.2, "0 to 1.5 eV": 0.07}, "shares_at_the_fermi_level_percent": {"Br 4p": 50, "Au 5d": 23, "Cu 3d": 22, "the rest": 5}, "states_at_the_fermi_level_per_eV_per_atom_of_its_element": {"Cu 3d": 0.25, "Au 5d": 0.49, "Br 4p": 0.18}}, "structure": {"cell": {"a": 14.069, "b": 7.344, "c": 7.311, "beta": 114.79}, "sites": [["Cs", "4i", 0.2247, 0, 0.7134], ["Cu", "4i", 0.4369, 0, 0.3086], ["Au", "2a", 0, 0, 0], ["Br", "4i", 0.2593, 0, 0.2303], ["Br", "8j", 0.0339, 0.2487, 0.2757]], "relaxed_in": "r²SCAN+rVV10", "starting_structure": "a calculated one from the Alexandria database"}, "ground_state": {"method": "r²SCAN+rVV10", "program": "our DFT code", "energy_above_hull_meV_per_atom": 85, "magnetic_order": "none"}, "notes_on_the_results": {"notes": ["Within 1.5 eV of the Fermi level the density of states, per eV and atom and averaged over about 0.1 eV, is highest (1.91) at −0.80 eV. It stays above half of that from −1.08 to −0.58 eV. Unaveraged, it is under 0.002, as in a gap or a very light band, from about +0.58 to +0.93 eV.", "The remaining notes are on the crystal's structure and ground state.", "The ground state's Fermi level lies about 0.6 eV below a gap of about 0.3 eV, with 1 hole between them for every 11 atoms."]}, "run_times": {"this_property": ["Our DFT code, r²SCAN+rVV10 single point with density of states (11 atoms, 6×6×6 k-mesh, 1,210-point k-mesh for the density of states): 55 s on 16 vCPUs (Intel Xeon)."]}}